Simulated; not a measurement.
{"formula": "LaCo3O6", "space_group": "C2/m", "property": "phonon spectrum", "method": {"name": "harmonic phonons by finite displacements in r²SCAN+U", "program": "The DFT code for the forces and phonopy 4.13 for the interpolation, with our own scripts for the force constants and sums", "known_error": "In our tests of r²SCAN on insulators without moments, the highest optical frequency at Γ, without any longitudinal shift, was typically 1.3% from the measured one (91 crystals) and the entropy at 298 K 1.2% (62), with nine in ten within about 6 and 4%, but one soft polar mode was 30% too low."}, "notes": ["The force constants are from frozen waves at 6 distinct wavevectors, on a superlattice that is at least 9 Å across.", "The LO–TO splitting is from Born charges and ε∞ found by perturbation theory with r²SCAN+U.", "The optical frequencies at Γ are without the shift of the longitudinal modes.", "On a superlattice under 10 Å across the displacements may be off by 5% or more, since it has few of the long waves on which they rest.", "The sums over the modes are given whether or not the crystal survives to each temperature, and leave out anharmonicity and thermal expansion.", "An instability between the calculated wavevectors could be missed, as could a weak one to a uniform strain.", "The Debye temperature is that of a Debye spectrum with the same mean frequency, and can lie far from the usual one, which rests on the sound waves.", "The dispersion's lines are in the reciprocal axes of the conventional cell, and run from Γ up to the wave that doubles the primitive cell. A point with * is interpolated, which is least sure for the lowest branches, and can make a real mode imaginary. At ζ = 0 the longitudinal modes have their shift for that direction. On a superlattice under 10 Å across, a low mode with * can be off by half or more, as one was in our test of HfVGe.", "Wavevectors q are in the reciprocal axes of the conventional cell. After ≡ comes the shortest equivalent one.", "The remaining notes are on the crystal's structure and ground state.", "In a compound of low-spin Fe, Co or Ni without moments, the gap in r²SCAN+U can be too wide as well as too narrow."], "values": {"has_imaginary_modes": false, "highest_frequency_cm-1": 700, "optical_frequencies_at_gamma_cm-1": [100, 102, 190, 281, 287, 393, 395, 396, 396, 467, 474, 474, 478, 481, 493, 518, 533, 536, 542, 553, 562, 562, 576, 603, 611, 612, 657], "highest_longitudinal_frequency_at_gamma_cm-1": 700, "frequencies_at_zone_boundary_cm-1": {"q = (1, 0, 0) ≡ (0, 1, 0)": [63, 117, 122, 180, 191, 230, 238, 280, 296, 306, 324, 434, 452, 479, 503, 505, 511, 522, 525, 540, 542, 543, 547, 551, 560, 576, 578, 632, 648, 683], "q = (0, 0, 1/2)": [70, 71, 81, 83, 167, 216, 281, 286, 394, 395, 396, 396, 466, 471, 474, 479, 486, 501, 509, 521, 535, 540, 542, 564, 578, 586, 605, 621, 654, 689], "q = (1/2, 1/2, 0)": [75, 107, 138, 183, 194, 229, 232, 283, 298, 309, 321, 436, 448, 482, 500, 502, 512, 522, 529, 535, 537, 545, 549, 555, 557, 569, 612, 627, 646, 672], "q = (1/2, 1/2, 1/2)": [78, 94, 146, 184, 187, 230, 231, 277, 298, 309, 321, 436, 451, 480, 496, 506, 511, 522, 529, 533, 544, 545, 551, 553, 556, 575, 579, 640, 645, 668], "q = (1, 0, 1/2) ≡ (0, 1, 1/2)": [90, 94, 156, 180, 180, 232, 236, 286, 296, 306, 326, 434, 448, 480, 498, 506, 508, 511, 520, 534, 548, 551, 556, 556, 557, 568, 609, 642, 646, 647]}, "dispersion_cm-1": {"(ζ, 0, 0)": {"ζ = 0": [0, 0, 0, 102, 117, 197, 281, 287, 393, 395, 396, 397, 467, 474, 474, 478, 481, 493, 518, 533, 536, 542, 553, 562, 564, 601, 611, 612, 657, 695], "ζ = 1/2*": [90, 107, 131, 182, 189, 236, 250, 274, 276, 289, 379, 395, 477, 481, 498, 500, 511, 512, 527, 528, 537, 539, 547, 559, 566, 571, 615, 630, 635, 679], "ζ = 1": [63, 117, 122, 180, 191, 230, 238, 280, 296, 306, 324, 434, 452, 479, 503, 505, 511, 522, 525, 540, 542, 543, 547, 551, 560, 576, 578, 632, 648, 683]}, "(0, ζ, 0)": {"ζ = 0": [0, 0, 0, 100, 120, 190, 281, 287, 393, 395, 396, 397, 467, 474, 474, 478, 481, 493, 518, 533, 537, 542, 553, 562, 576, 594, 603, 612, 657, 700], "ζ = 1/2*": [44, 73, 102, 130, 181, 185, 253, 277, 332, 335, 398, 421, 457, 470, 488, 502, 507, 510, 514, 531, 544, 546, 549, 556, 569, 587, 589, 620, 650, 693], "ζ = 1": [63, 117, 122, 180, 191, 230, 238, 280, 296, 306, 324, 434, 452, 479, 503, 505, 511, 522, 525, 540, 542, 543, 547, 551, 560, 576, 578, 632, 648, 683]}, "(0, 0, ζ)": {"ζ = 0": [0, 0, 0, 100, 102, 277, 281, 287, 393, 396, 396, 397, 467, 474, 474, 478, 481, 493, 518, 533, 536, 542, 553, 562, 563, 576, 611, 612, 657, 688], "ζ = 1/4*": [43, 43, 95, 96, 99, 257, 284, 284, 393, 395, 395, 397, 468, 469, 476, 479, 483, 496, 515, 528, 536, 540, 546, 563, 572, 581, 609, 617, 655, 689], "ζ = 1/2": [70, 71, 81, 83, 167, 216, 281, 286, 394, 395, 396, 396, 466, 471, 474, 479, 486, 501, 509, 521, 535, 540, 542, 564, 578, 586, 605, 621, 654, 689]}}, "density_of_states": {"bin_width_cm-1": 40, "percent_of_modes": [0, 3, 6, 4, 4, 4, 6, 4, 3, 3, 4, 5, 15, 19, 8, 6, 5, 1]}, "mean_frequency_cm-1": 422, "mean_frequency_by_element_cm-1": {"La": 121, "Co": 353, "O": 507}, "debye_temperature_of_the_mean_frequency_K": 810, "widest_gap_cm-1": 12, "branch_groups": [{"branches": 12, "range_cm-1": [0, 436], "kinetic_energy_percent": {"Co": 54, "La": 25, "O": 22}}, {"branches": 18, "range_cm-1": [448, 700], "kinetic_energy_percent": {"O": 86, "Co": 14}}], "zero_point_energy_meV_per_atom": 78.5, "vibrational_free_energy_meV_per_atom": {"50 K": 78, "100 K": 77, "200 K": 71, "298 K": 59, "600 K": -12, "1000 K": -160}, "vibrational_entropy_J_per_K_mol_atoms": {"50 K": 0.9, "100 K": 3.1, "200 K": 9.0, "298 K": 15.0, "600 K": 29.3, "1000 K": 41.3}, "isochoric_heat_capacity_J_per_K_mol_atoms": {"50 K": 1.9, "100 K": 5.1, "200 K": 12.5, "298 K": 17.5, "600 K": 22.6, "1000 K": 24.1}, "isochoric_specific_heat_at_298_K_J_per_g_K": 0.424, "mean_on_site_force_constant_N_per_m": {"La": 156, "Co": 508, "O": 257}, "rms_displacement_along_one_axis_at_298_K_Å": {"La": 0.076, "Co": 0.054, "O": 0.067}, "rms_displacement_along_one_axis_at_0_K_Å": {"La": 0.035, "Co": 0.032, "O": 0.049}, "rms_displacement_by_axis_at_298_K_Å": {"La": {"a": 0.083, "b": 0.084, "c": 0.062}, "Co": {"a": 0.049, "b": 0.049, "c": 0.061}, "O": {"a": 0.064, "b": 0.064, "c": 0.072}}}, "structure": {"cell": {"a": 4.897, "b": 8.479, "c": 5.813, "beta": 106.19}, "sites": [["La", "2a", 0, 0, 0], ["Co", "2d", 0, 0.5, 0.5], ["Co", "4h", 0, 0.1679, 0.5], ["O", "4i", 0.2261, 0, 0.6787], ["O", "8j", 0.2262, 0.3332, 0.6801]], "relaxed_in": "r²SCAN+U (U = 2.3 eV on Co)", "starting_structure": "a guess, made by putting other elements into another crystal's structure, and relaxing or resizing it with learned potentials"}, "ground_state": {"method": "r²SCAN+U", "program": "dft", "energy_above_hull_meV_per_atom": 6, "magnetic_order": "none"}, "notes_on_the_results": {"notes": ["The zone's boundary is listed only where a wave doubles the cell. The softest mode there has 83% of its kinetic energy on La, and moves the atoms mostly along a. La moves furthest."]}, "run_times": {"this_property": ["r²SCAN+U single point, 23 runs (10 atoms, 192 k-points): 19 to 30 s each on 4 vCPUs (AMD EPYC), summing to 10 min.", "r²SCAN+U single point, 62 runs (20 atoms, 96 k-points): 14 to 25 s each on 16 vCPUs (AMD EPYC), summing to 18 min.", "r²SCAN+U DFPT permittivity and Born charges with their ground state (10 atoms, 180 k-points, further k-points of its own for the field's response): 21 s on 16 vCPUs (AMD EPYC).", "phonopy, phonon spectrum and thermal properties from given force constants (10 atoms): 3 s on 4 vCPUs (AMD EPYC).", "phonopy, phonon density of states from given force constants (10 atoms): 2 s on 4 vCPUs (AMD EPYC).", "phonopy, phonon dispersion from given force constants (10 atoms): 1 s on 4 vCPUs (AMD EPYC).", "Together these used 5.6 vCPU-hours."]}}